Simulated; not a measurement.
{"material": "LaPt₂ on Ga₂AsP(001)", "family": "metallic compounds on III–V and II–VI semiconductors", "design": {"semiconductor": "Ga2AsP", "face": "(001)", "contact": "LaPt2"}, "name": "LaPt₂ on Ga₂AsP(001)", "semiconductor": "Ga2AsP", "semiconductor_face": "(001)", "contact": "LaPt2", "contact_structure": "relaxed from COD 1523578", "contact_space_group": "Fd-3m", "spin": "none, so any magnetic order is left out", "terminating_element": null, "segregated_element": null, "method": "Periodic cells of alternating semiconductor and contact, each with two interfaces and its own orientation of the contact, which takes the strain. The learned potential PET-MAD chose each cell's endings and arrangement. Our DFT code then relaxed all but the semiconductor's middle in r²SCAN (PAW, 480 eV). A barrier joins r²SCAN's Fermi level to the bulk's HSE06 band edges through the electrostatic potential in that middle, with spin–orbit coupling in the valence edge. It and the interface energy are means of the cell's two interfaces. The interface energy is against the bulk semiconductor and the strained contact, whose strain energy is the learned potential's, at the chemical potentials given, which are in the middle of any range that is left free, and against the pure element for any added atoms. That with no reservoir has each cell at the potentials that favour it least, of those that the two crystals allow with the difference between the two mixed elements held as given. A relaxation has settled once its forces are under 0.12 eV/Å and the next step promises under 0.03 eV, or once they are under 0.35 eV/Å and two steps have gained under 0.03 eV.", "check_against_measurements": {"summary": "This method failed its comparison with measurements on such contacts. Against 47 published barriers of cleanly laid contacts on III–V crystals, nearly all pure metals and two on an antimony-covered face, it was 0.30 eV off (root mean square), and 0.19 eV too low on average. The difference between two contacts on one crystal was 0.22 eV off, which is worse than the 0.17 eV of predicting none, though the difference between two semiconductors under one metal did beat that. These compounds, the ordered alloys and interface energies are unchecked. So these values are this method's, and aren't known to be a real contact's.", "properties": {}}, "notes": ["with one cell, the barrier is that of the arrangement found, and another search could give a different one", "arsenic's chemical potential is against its layers as r²SCAN relaxed them, which lie much further apart than in grey arsenic", "every interface is clean and at 0 K; the search lets the outer 3 to 4 Å of each crystal mix, which for a reactive metal can take up most or all of the contact, as that may be only 11 Å thick", "the search is short and can miss the lowest arrangement, and the barriers have no image lowering or band bending", "the k-mesh is shifted to leave out the zone's centre, so states at a band's very edge aren't sampled; a negative barrier means that the Fermi level lies in the band, and its size is rough", "VASP supplied the band edges' small steps from the k-mesh to the true extrema, and the spin–orbit shift", "the two mixed elements' chemical potentials differ as the energies of formation of GaAs and GaP do, or as nearly as the contact allows", "Ga₂AsP is an ordered crystal, which stands for the alloy with equal parts"], "caution": "Some of these results are doubtful; see the notes after them.", "electron_barrier_eV": 0.71, "hole_barrier_eV": 1.1, "hse06_band_gap_eV": 1.81, "interface_energy_J_per_m2": 0.04, "interface_energy_with_no_reservoir_J_per_m2": 0.99, "values_are": "means over the cells", "cells_without_a_result": 0, "barrier_standard_error_eV": 0.14, "barrier_standard_error_is": "from the 0.14 eV by which such a contact's cells usually scatter", "chemical_potentials_against_the_elements_eV": {"Ga": -0.44, "As": -0.44, "P": -0.59, "La": -1.74, "Pt": -0.87}, "cells": [{"contact_face": "(111)", "contact_strains_percent": [0.5, -3.3], "area_angstrom2": 77.2, "formula": "As25Ga45La22P25Pt36", "electron_barrier_eV": 0.71, "hole_barrier_eV": 1.1, "interface_energy_J_per_m2": 0.04, "k_mesh": [6, 2, 1], "largest_force_eV_per_angstrom": 0.082, "relaxation_settled": true, "thickest_mixed_layer_angstrom": 0.0, "contact_atoms": 58, "contact_atoms_over_3.6_angstrom_from_the_semiconductors": 45, "structure_from_the_learned_potential": {"lattice_angstrom": [[3.93, 3.931, 0.0], [-11.791, 7.861, 0.0], [2.774, 1.207, 42.555]], "species": ["Pt", "Pt", "Pt", "Pt", "Pt", "Pt", "Pt", "Pt", "Pt", "Pt", "La", "La", "La", "La", "La", "P", "P", "P", "P", "P", "Ga", "Ga", "Ga", "Ga", "Ga", "As", "As", "As", "As", "As", "Ga", "Ga", "Ga", "Ga", "Ga", "P", "P", "P", "P", "P", "Ga", "Ga", "Ga", "Ga", "Ga", "As", "As", "As", "As", "As", "Ga", "Ga", "Ga", "Ga", "Ga", "P", "P", "P", "P", "P", "Ga", "Ga", "Ga", "Ga", "Ga", "As", "As", "As", "As", "As", "Ga", "Ga", "Ga", "Ga", "Ga", "P", "P", "P", "P", "P", "Ga", "Ga", "Ga", "Ga", "Ga", "As", "As", "As", "As", "As", "Ga", "Ga", "Ga", "Ga", "Ga", "P", "P", "P", "P", "P", "Ga", "Ga", "Ga", "Ga", "Ga", "As", "As", "As", "As", "As", "La", "La", "La", "La", "La", "Pt", "Pt", "Pt", "Pt", "Pt", "Pt", "Pt", "Pt", "Pt", "Pt", "Pt", "La", "La", "La", "Pt", "Pt", "Pt", "La", "La", "La", "Pt", "Pt", "Pt", "Pt", "Pt", "Pt", "Pt", "Pt", "Pt", "La", "La", "La", "Pt", "Pt", "Pt", "La", "La", "La"], "cartesian_positions_angstrom": [[-0.77, 2.708, -16.731], [-1.474, 5.369, -16.825], [-7.29, 9.222, -16.636], [-3.428, 3.418, -16.812], [-6.574, 6.59, -16.52], [1.883, 2.054, -16.451], [-4.657, 8.486, -16.516], [3.821, 3.991, -16.411], [-2.071, 7.943, -16.453], [-1.96, 3.927, -14.658], [-4.103, 6.016, -14.57], [0.073, 1.918, -13.948], [-7.843, 5.862, -13.932], [-7.88, 9.846, -13.913], [-0.087, 5.981, -13.909], [-5.92, 3.946, -12.729], [-5.886, 7.837, -12.692], [-9.8, 7.834, -12.665], [1.957, 3.953, -12.664], [-1.976, 3.968, -12.383], [-3.929, 7.795, -11.241], [-7.831, 7.829, -11.185], [-11.794, 7.863, -11.175], [-4.035, 3.982, -11.165], [0.067, 3.949, -11.115], [-7.856, 5.85, -9.785], [-7.855, 9.812, -9.771], [0.019, 1.958, -9.732], [-0.006, 5.931, -9.725], [-3.951, 5.908, -9.72], [-5.882, 9.822, -8.325], [-5.917, 5.903, -8.296], [-1.965, 1.978, -8.296], [-9.81, 9.814, -8.295], [-1.97, 5.888, -8.29], [-9.821, 7.848, -6.969], [-5.9, 3.931, -6.964], [-5.902, 7.867, -6.967], [1.969, 3.928, -6.971], [-1.963, 3.93, -6.953], [-7.861, 7.862, -5.61], [-3.93, 3.931, -5.61], [-3.93, 7.862, -5.61], [0.0, 0.0, -5.61], [0.0, 3.931, -5.61], [-7.861, 9.827, -4.171], [-3.93, 5.896, -4.171], [-7.861, 5.896, -4.171], [0.0, 1.965, -4.171], [0.0, 5.896, -4.171], [-9.826, 9.827, -2.731], [-5.896, 5.896, -2.731], [-5.896, 9.827, -2.731], [-1.965, 1.965, -2.731], [-1.965, 5.896, -2.731], [-9.826, 7.862, -1.39], [-5.896, 3.931, -1.39], [-5.896, 7.862, -1.39], [1.965, 3.931, -1.39], [-1.965, 3.931, -1.39], [-7.861, 7.862, -0.048], [-3.93, 3.931, -0.048], [-3.93, 7.862, -0.048], [0.0, 0.0, -0.048], [0.0, 3.931, -0.048], [-7.861, 9.827, 1.39], [-3.93, 5.896, 1.39], [-7.861, 5.896, 1.39], [0.0, 1.965, 1.39], [0.0, 5.896, 1.39], [-9.826, 9.827, 2.83], [-5.896, 5.896, 2.83], [-5.896, 9.827, 2.83], [-1.965, 1.965, 2.83], [-1.965, 5.896, 2.83], [-9.826, 7.862, 4.172], [-5.896, 3.931, 4.172], [-5.896, 7.862, 4.172], [1.965, 3.931, 4.172], [-1.965, 3.931, 4.172], [-7.861, 7.862, 5.513], [-3.93, 3.931, 5.513], [-3.93, 7.862, 5.513], [0.0, 0.0, 5.513], [0.0, 3.931, 5.513], [-7.859, 9.825, 6.97], [-3.943, 5.899, 6.958], [-7.853, 5.894, 6.953], [-0.005, 1.965, 6.948], [0.003, 5.895, 6.957], [-9.845, 9.824, 8.382], [-1.956, 1.978, 8.388], [-5.875, 9.821, 8.386], [-1.97, 5.904, 8.373], [-5.905, 5.882, 8.402], [1.944, 3.931, 9.723], [-1.981, 3.952, 9.731], [-9.825, 7.854, 9.743], [-5.886, 7.859, 9.745], [-5.87, 3.913, 9.749], [-7.884, 11.72, 11.051], [-0.037, 4.064, 11.066], [-7.849, 7.937, 11.078], [-3.905, 7.746, 11.07], [-3.905, 3.936, 11.13], [-0.081, 1.996, 12.386], [-7.818, 5.86, 12.473], [-3.907, 5.873, 12.688], [-7.895, 9.845, 12.713], [-0.025, 5.925, 12.7], [-9.829, 7.851, 13.981], [1.825, 4.06, 14.056], [-5.885, 7.859, 14.111], [-5.854, 3.912, 14.127], [-2.09, 4.108, 14.708], [-0.01, 1.958, 14.793], [-7.868, 5.91, 14.975], [-0.08, 5.996, 16.473], [-2.668, 6.553, 16.668], [-4.544, 4.663, 16.651], [-7.9, 7.921, 16.791], [-5.926, 9.898, 16.815], [0.489, 3.454, 16.953], [-1.475, 1.477, 16.974], [-10.549, 8.608, 16.882], [-5.244, 7.243, 16.945], [-2.079, 4.063, 18.391], [-8.599, 10.577, 18.024], [-7.229, 5.298, 18.076], [0.137, 1.85, 19.217], [-6.505, 8.481, 19.122], [-1.165, 7.095, 18.974], [1.036, 4.878, 19.72], [-9.495, 7.544, 19.672], [-4.306, 6.3, 19.701], [-0.314, 0.337, 21.464], [-6.887, 6.903, 21.359], [-1.648, 5.603, 21.273], [1.642, 2.294, 21.471], [-4.922, 8.871, 21.364], [-3.617, 3.64, 21.281], [-0.989, 2.968, 21.441], [-7.536, 9.514, 21.437], [-6.235, 4.288, 21.287], [0.995, 4.919, 23.046], [-9.486, 7.526, 23.132], [-4.371, 6.353, 23.139], [-8.594, 10.567, 23.712], [-7.317, 5.368, 23.623], [-2.205, 4.2, 23.555], [0.09, 1.899, 24.662], [-6.524, 8.492, 24.878], [-1.271, 7.187, 24.271]]}, "structure_relaxed_in_r2scan": {"lattice_angstrom": [[3.93, 3.931, 0.0], [-11.791, 7.861, 0.0], [2.774, 1.208, 42.548]], "species": ["Pt", "Pt", "Pt", "Pt", "Pt", "Pt", "Pt", "Pt", "Pt", "Pt", "La", "La", "La", "La", "La", "P", "P", "P", "P", "P", "Ga", "Ga", "Ga", "Ga", "Ga", "As", "As", "As", "As", "As", "Ga", "Ga", "Ga", "Ga", "Ga", "P", "P", "P", "P", "P", "Ga", "Ga", "Ga", "Ga", "Ga", "As", "As", "As", "As", "As", "Ga", "Ga", "Ga", "Ga", "Ga", "P", "P", "P", "P", "P", "Ga", "Ga", "Ga", "Ga", "Ga", "As", "As", "As", "As", "As", "Ga", "Ga", "Ga", "Ga", "Ga", "P", "P", "P", "P", "P", "Ga", "Ga", "Ga", "Ga", "Ga", "As", "As", "As", "As", "As", "Ga", "Ga", "Ga", "Ga", "Ga", "P", "P", "P", "P", "P", "Ga", "Ga", "Ga", "Ga", "Ga", "As", "As", "As", "As", "As", "La", "La", "La", "La", "La", "Pt", "Pt", "Pt", "Pt", "Pt", "Pt", "Pt", "Pt", "Pt", "Pt", "Pt", "La", "La", "La", "Pt", "Pt", "Pt", "La", "La", "La", "Pt", "Pt", "Pt", "Pt", "Pt", "Pt", "Pt", "Pt", "Pt", "La", "La", "La", "Pt", "Pt", "Pt", "La", "La", "La"], "cartesian_positions_angstrom": [[-0.761, 2.707, -16.712], [-1.462, 5.36, -16.798], [-7.282, 9.217, -16.628], [-3.411, 3.405, -16.782], [-6.594, 6.597, -16.534], [1.894, 2.056, -16.487], [-4.664, 8.476, -16.522], [3.851, 3.992, -16.435], [-2.062, 7.957, -16.558], [-1.951, 3.939, -14.637], [-4.164, 6.045, -14.601], [0.1, 1.895, -13.968], [-7.886, 5.895, -13.988], [-7.884, 9.848, -13.917], [-0.111, 6.003, -13.932], [-5.924, 3.972, -12.707], [-5.898, 7.835, -12.662], [-9.796, 7.843, -12.621], [1.945, 3.957, -12.634], [-1.958, 3.939, -12.361], [-3.934, 7.81, -11.245], [-7.825, 7.829, -11.173], [-11.804, 7.868, -11.167], [-4.02, 3.98, -11.167], [0.066, 3.936, -11.111], [-7.857, 5.853, -9.764], [-7.857, 9.815, -9.754], [0.02, 1.955, -9.706], [-0.008, 5.925, -9.713], [-3.947, 5.914, -9.721], [-5.884, 9.823, -8.315], [-5.912, 5.902, -8.294], [-1.971, 1.977, -8.289], [-9.809, 9.811, -8.283], [-1.969, 5.887, -8.289], [-9.819, 7.848, -6.951], [-5.898, 3.932, -6.953], [-5.902, 7.866, -6.954], [1.967, 3.929, -6.955], [-1.964, 3.932, -6.941], [-7.861, 7.862, -5.61], [-3.93, 3.931, -5.61], [-3.93, 7.862, -5.61], [0.0, 0.0, -5.61], [0.0, 3.931, -5.61], [-7.861, 9.827, -4.171], [-3.93, 5.896, -4.171], [-7.861, 5.896, -4.171], [0.0, 1.965, -4.171], [0.0, 5.896, -4.171], [-9.826, 9.827, -2.731], [-5.896, 5.896, -2.731], [-5.896, 9.827, -2.731], [-1.965, 1.965, -2.731], [-1.965, 5.896, -2.731], [-9.826, 7.862, -1.39], [-5.896, 3.931, -1.39], [-5.896, 7.862, -1.39], [1.965, 3.931, -1.39], [-1.965, 3.931, -1.39], [-7.861, 7.862, -0.048], [-3.93, 3.931, -0.048], [-3.93, 7.862, -0.048], [0.0, 0.0, -0.048], [0.0, 3.931, -0.048], [-7.861, 9.827, 1.39], [-3.93, 5.896, 1.39], [-7.861, 5.896, 1.39], [0.0, 1.965, 1.39], [0.0, 5.896, 1.39], [-9.826, 9.827, 2.83], [-5.896, 5.896, 2.83], [-5.896, 9.827, 2.83], [-1.965, 1.965, 2.83], [-1.965, 5.896, 2.83], [-9.826, 7.862, 4.172], [-5.896, 3.931, 4.172], [-5.896, 7.862, 4.172], [1.965, 3.931, 4.172], [-1.965, 3.931, 4.172], [-7.861, 7.862, 5.513], [-3.93, 3.931, 5.513], [-3.93, 7.862, 5.513], [0.0, 0.0, 5.513], [0.0, 3.931, 5.513], [-7.857, 9.825, 6.957], [-3.941, 5.9, 6.951], [-7.852, 5.894, 6.941], [-0.001, 1.966, 6.942], [0.007, 5.894, 6.95], [-9.837, 9.826, 8.385], [-1.954, 1.968, 8.393], [-5.874, 9.82, 8.384], [-1.966, 5.905, 8.376], [-5.906, 5.888, 8.402], [1.965, 3.926, 9.72], [-1.974, 3.948, 9.717], [-9.814, 7.851, 9.723], [-5.886, 7.863, 9.734], [-5.872, 3.921, 9.733], [-7.856, 11.733, 11.057], [-0.021, 4.035, 11.053], [-7.85, 7.913, 11.075], [-3.908, 7.782, 11.06], [-3.903, 3.943, 11.109], [-0.144, 1.991, 12.399], [-7.857, 5.869, 12.482], [-3.912, 5.886, 12.66], [-7.918, 9.842, 12.689], [-0.065, 5.923, 12.636], [-9.824, 7.825, 14.048], [1.792, 4.11, 14.056], [-5.9, 7.852, 14.147], [-5.847, 3.909, 14.102], [-2.112, 4.153, 14.73], [0.008, 1.96, 14.82], [-7.841, 5.842, 15.027], [-0.072, 5.985, 16.435], [-2.668, 6.564, 16.658], [-4.555, 4.658, 16.652], [-7.903, 7.936, 16.806], [-5.934, 9.902, 16.852], [0.492, 3.454, 16.974], [-1.48, 1.476, 16.975], [-10.552, 8.606, 16.921], [-5.24, 7.237, 16.976], [-2.09, 4.079, 18.373], [-8.589, 10.569, 18.096], [-7.231, 5.303, 18.125], [0.134, 1.861, 19.209], [-6.498, 8.459, 19.133], [-1.171, 7.094, 18.972], [1.046, 4.879, 19.73], [-9.49, 7.532, 19.698], [-4.304, 6.297, 19.713], [-0.305, 0.345, 21.471], [-6.895, 6.91, 21.385], [-1.65, 5.606, 21.281], [1.644, 2.306, 21.462], [-4.93, 8.866, 21.388], [-3.615, 3.646, 21.276], [-0.984, 2.971, 21.453], [-7.534, 9.521, 21.427], [-6.233, 4.292, 21.3], [0.993, 4.926, 23.038], [-9.49, 7.544, 23.112], [-4.354, 6.336, 23.121], [-8.605, 10.566, 23.715], [-7.315, 5.373, 23.635], [-2.193, 4.184, 23.571], [0.106, 1.891, 24.653], [-6.527, 8.502, 24.769], [-1.268, 7.179, 24.262]]}}], "notes_on_the_results": {"notes": ["in cell 1 the two interfaces together are rich in the semiconductor's anions, as the search could choose among a face's endings and add atoms; a real contact with fewer to draw on could have another barrier", "the search could add or remove atoms at the chemical potentials given, as if from a reservoir, and the interface energy includes what that gained; had the two crystals been their only source, with pure elements left over or the alloy's proportions shifted, the same cells would give 0.99 J/m², or less if those elements reacted in turn", "along (001) this ordered alloy is a stack of pure planes, and the search tried only three of each face's four endings, so which parent compound's layer meets the contact, and a surplus of up to a plane, may come from that limit or from only a slight preference"]}, "run_times": ["structure search with the learned potential PET-MAD, 2 runs (123 to 153 atoms): 461 to 965 s each on 16 vCPUs (AMD EPYC, Intel Xeon).", "r²SCAN relaxation in our DFT code (153 atoms): 310 s on 16 vCPUs (AMD EPYC).", "r²SCAN single point in our DFT code (153 atoms): 705 s on 60 vCPUs (Intel Xeon)."]}